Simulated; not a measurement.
{"formula": "MnFe2Zn6", "space_group": "C2/m", "property": "relaxed structure and formation energy", "method": {"name": "r²SCAN", "program": "dft", "known_error": "On magnetic metals in our tests, it missed measured formation enthalpies by 0.08 eV per atom and volumes by 2% on average. Its competing phases and elements may have used any of our builds. Put on one zero, their energies agreed within 0.13 meV per atom in nine of ten, but about one magnetic run in fifty ended in another state."}, "notes": ["A learned potential took the relaxation's first steps, and DFT finished it. No distortion of lower symmetry was looked for, except any that an order of spins or orbitals brings, so the crystal may be unstable against one.", "The hull is built from a list of measured and predicted phases of these elements, in the same method. Most of those were relaxed by a learned potential and then loosely by DFT, which in a few left the potential's cell as it was.", "In our tests the cohesive energies of 22 transition metals missed by 0.4 eV per atom on average, and a compound carries its elements' errors in proportion.", "The states at the Fermi level are averaged over about 0.1 eV.", "A label such as Zn1 counts that element's sites, in the structure's order.", "The formation energy is relative to antiferromagnetic δ-Mn (lower in r²SCAN than its usual form), ferromagnetic bcc Fe and hcp Zn.", "Our list of phases has no other structure of this formula, so none was compared.", "r²SCAN puts the magnetic metals Cr, Fe and Co too low in energy beside many of their compounds, so one that has been made can seem unstable, most of all where that element is among its competing phases. In our tests, the formation energies of CoSb, Co₂P, Zr₂Co, HfCo₂, FeGe, FeSi and Cr₃Si lay about 0.1 to 0.2 eV per atom above measured ones, but those of Pt's alloys with Cr or Fe (CrPt₃, FePt, FePt₃ and Fe₃Pt) lay about as far below.", "r²SCAN can give a metal moments that are too large, or that the real one lacks, and can choose the wrong order."], "values": {"formation_energy_eV_per_atom": 0.0, "energy_above_hull_meV_per_atom": 60, "cohesive_energy_eV_per_atom": 2.38, "band_gap_eV": 0.0, "states_at_fermi_level_per_eV_per_atom": 0.32, "unenhanced_sommerfeld_coefficient_mJ_per_K2_per_mol_of_atoms": 0.76, "density_g_per_cm3": 7.69, "volume_Å3_per_atom": 13.42, "magnetic_order": "ferromagnetic", "kind_of_order_is_decided_in_this_method": true, "net_moment_μB_per_formula_unit": 8.61, "dimensions_of_bonding": 3, "is_polar": false, "nearest_neighbours_Å": {"Fe–Fe": 2.47, "Mn–Fe": 2.55, "Mn–Zn": 2.55, "Fe–Zn": 2.57, "Zn–Zn": 2.58}, "neighbours": {"Mn": "6 Fe (2 at 2.55 and 4 at 3.01 Å) and 8 Zn (4 at 2.55, 2 at 2.58 and 2 at 2.97 Å)", "Fe": "2 Fe at 2.47 Å, 3 Mn (1 at 2.55 and 2 at 3.01 Å) and 9 Zn at 2.57 to 3.10 Å", "Zn1": "11 Zn at 2.58 to 3.04 Å, 1 Fe at 2.62 Å and 1 Mn at 2.97 Å", "Zn2": "3 Fe (2 at 2.57 and 1 at 2.79 Å), 9 Zn at 2.58 to 2.99 Å and 1 Mn at 2.58 Å", "Zn3": "2 Mn at 2.55 Å, 7 Zn at 2.58 to 2.99 Å and 2 Fe at 2.58 and 2.62 Å"}, "lowest_mixture_of_other_formulas": [{"formula": "Fe4Zn9", "space_group": "I-43m", "share_of_atoms": 0.481, "formation_energy_eV_per_atom": -0.031, "structure_is_from": "the Materials Project"}, {"formula": "MnZn3", "space_group": "Pm-3m", "share_of_atoms": 0.444, "formation_energy_eV_per_atom": -0.101, "structure_is_from": "the Materials Project"}, {"formula": "Fe", "share_of_atoms": 0.074}], "energy_above_that_mixture_meV_per_atom": 60}, "structure": {"cell": {"a": 9.069, "b": 4.194, "c": 7.774, "beta": 125.24}, "sites": [["Mn", "2a", 0, 0, 0], ["Fe", "4i", 0.2239, 0, 0.9017], ["Zn", "4i", 0.1065, 0, 0.4401], ["Zn", "4i", 0.3334, 0, 0.3192], ["Zn", "4i", 0.4412, 0, 0.7815]], "relaxed_in": "r²SCAN", "before_relaxation": {"source": "a calculated one from the Alexandria database", "space_group": "C2/m", "cell": {"a": 9.129, "b": 4.234, "c": 7.823, "beta": 125.45}, "sites": [["Mn", "2a", 0, 0, 0], ["Fe", "4i", 0.222, 0, 0.9039], ["Zn", "4i", 0.1059, 0, 0.4381], ["Zn", "4i", 0.3324, 0, 0.315], ["Zn", "4i", 0.4415, 0, 0.7867]]}}, "run_times": {"relaxation_and_ground_state": ["The learned potential PET-OMat, first guess at the structure, which DFT may not use (9 atoms): 9 s on 4 vCPUs (AMD EPYC).", "r²SCAN single point, 2 runs (spin-polarised): 10 s (9 atoms, 81 k-points) and 26 s (18 atoms, 40 k-points) on 4 vCPUs.", "r²SCAN single point, 20 runs (spin-polarised): from 6 s (9 atoms, 288 k-points, light settings) to 94 s (36 atoms, 192 k-points) on 16 vCPUs (AMD EPYC), summing to 5.3 min.", "r²SCAN relaxation, 8 runs (spin-polarised): from 23 s (9 atoms, 324 k-points, 7 steps) to 77 s (36 atoms, 192 k-points, 5 steps) on 16 vCPUs (AMD EPYC), summing to 4.9 min.", "r²SCAN single point with band energies (9 atoms, 768 k-points, bands at 505 k-points, spin-polarised): 29 s on 16 vCPUs (AMD EPYC).", "Together these used 2.9 vCPU-hours."]}}